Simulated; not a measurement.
{"formula": "UMoO5", "space_group": "Pcca", "property": "lattice thermal conductivity", "of": {"temperature_K": 300}, "method": {"name": "the phonons' Boltzmann equation with three-phonon, four-phonon and isotope scattering but none by spins, and wave-like tunnelling between branches, on forces from r²SCAN+U", "program": "The DFT code, phono3py 4.13 and FourPhonon 1.3, with our own scripts for the force constants", "known_error": "In our test of r²SCAN near 300 K on 44 crystals that are bonded in three dimensions, it lay typically 13% above single crystals' measured values and 50% above polycrystals', and one in ten was off by a factor of 2. None of those was a metal or a magnet, or held hydrogen."}, "notes": ["The conductivity is a mean over directions, for the perfect lattice as it is at 0 K, whether or not that survives to this temperature.", "The strongest bonds set the cubic forces' share, which says little of a loosely held atom.", "The carriers' medians are weighted by the heat that each mode carries, and that of the free path needn't be the product of the other two. These medians follow whichever modes still carry the heat, so more scattering can raise them.", "Branches are counted from the lowest at each wavevector.", "The phonons' mesh has 231 wavevectors, and a listed mode's share of the heat is that of all its equivalent wavevectors together. The modes nearest Γ also stand for the longer waves that the mesh misses, so their shares, and those of the lowest frequencies, depend on the mesh.", "Tunnelling between branches is in the conductivity, and is left out of the shares of the heat and of the medians.", "The heat capacity and the diffusivity too are the vibrations' alone.", "Wavevectors q are in the reciprocal axes of the conventional cell.", "The vibrations are calculated without spin–orbit coupling, which can shift them with such heavy atoms.", "The remaining notes are on the crystal's structure and ground state.", "The ground state's moments on uranium are the spins alone, without the orbital moments that spin–orbit coupling brings. The real moments on uranium, and their order, may be quite different, or they may vanish.", "The gap in r²SCAN+U may be too narrow, but a U on Mo or W can also open a gap in a crystal that is really a metal.", "r²SCAN+U can choose the wrong magnetic order, or give one to a crystal that really has none."], "caution": "Some of these results are doubtful; see the notes after them.", "structure": {"cell": {"a": 7.376, "b": 4.138, "c": 12.831}, "sites": [["U", "4d", 0.25, 0, 0.0216], ["Mo", "4c", 0, 0.1086, 0.25], ["O", "4c", 0, 0.518, 0.25], ["O", "4d", 0.25, 0, 0.2089], ["O", "4e", 0.25, 0.5, 0.0246], ["O", "8f", 0.0418, 0.011, 0.4005]], "relaxed_in": "r²SCAN+U (U = 1 eV on uranium and 2.7 eV on Mo)", "starting_structure": "a measured one from the Crystallography Open Database"}, "values": {"conductivity_W_per_m_K": 7.1, "conductivity_by_axis_W_per_m_K": {"a": 6.6, "b": 9.6, "c": 5.1}, "isotopically_pure_conductivity_W_per_m_K": 7.1, "conductivity_in_100_nm_grains_W_per_m_K": 5.0, "conductivity_by_axis_within_one_100_nm_grain_W_per_m_K": {"a": 4.4, "b": 7.4, "c": 3.2}, "frequency_below_which_heat_is_carried_in_100_nm_grains_cm-1": {"50%": 87, "90%": 326}, "percent_of_heat_by_the_lowest_three_branches_in_100_nm_grains": 33, "lattice_thermal_diffusivity_mm2_per_s": 3.0, "isochoric_heat_capacity_MJ_per_m3_K": 2.33, "heat_carriers": {"median_free_path_nm": 25, "median_speed_km_per_s": 2.6, "median_lifetime_ps": 7.3, "percent_of_heat_capacity_that_carries_half_the_heat": 1.7}, "frequency_below_which_heat_is_carried_cm-1": {"50%": 67, "90%": 227}, "percent_of_heat_by_frequency_cm-1": {"0 to 50": 34, "50 to 100": 35, "100 to 150": 13, "150 to 200": 5, "200 to 250": 3, "250 to 300": 1, "300 to 350": 1, "350 to 400": 1, "400 to 450": 1, "over 450": 4}, "percent_of_heat_by_branch": {"1": 26, "2": 13, "3": 8, "4": 3, "5": 9, "6": 3, "7 to 84": 37}, "modes_that_carry_the_most_heat": [{"branch": 1, "at": "q = (0, 1/11, 0)", "equivalent_wavevectors": 2, "frequency_cm-1": 17, "speed_km_per_s": 2.2, "lifetime_ps": 280, "percent_of_heat": 3.5}, {"branch": 1, "at": "q = (1/7, 0, 0)", "equivalent_wavevectors": 2, "frequency_cm-1": 15, "speed_km_per_s": 2.3, "lifetime_ps": 270, "percent_of_heat": 3.0}, {"branch": 1, "at": "q = (0, 0, 1/3)", "equivalent_wavevectors": 2, "frequency_cm-1": 18, "speed_km_per_s": 2.2, "lifetime_ps": 170, "percent_of_heat": 2.6}, {"branch": 1, "at": "q = (1/7, 0, 1/3)", "equivalent_wavevectors": 4, "frequency_cm-1": 24, "speed_km_per_s": 2.2, "lifetime_ps": 110, "percent_of_heat": 2.5}, {"branch": 5, "at": "q = (0, 0, 1/3)", "equivalent_wavevectors": 2, "frequency_cm-1": 57, "speed_km_per_s": 6.1, "lifetime_ps": 20, "percent_of_heat": 2.5}, {"branch": 2, "at": "q = (0, 1/11, 0)", "equivalent_wavevectors": 2, "frequency_cm-1": 18, "speed_km_per_s": 2.3, "lifetime_ps": 160, "percent_of_heat": 2.1}, {"branch": 1, "at": "q = (1/7, 1/11, 0)", "equivalent_wavevectors": 4, "frequency_cm-1": 25, "speed_km_per_s": 2.7, "lifetime_ps": 65, "percent_of_heat": 1.9}, {"branch": 3, "at": "q = (1/7, 0, 0)", "equivalent_wavevectors": 2, "frequency_cm-1": 41, "speed_km_per_s": 5.9, "lifetime_ps": 24, "percent_of_heat": 1.7}], "heat_capacity_weighted_anharmonic_linewidth_percent_of_frequency": 2.0, "cubic_forces_at_classical_thermal_displacements_percent_of_harmonic": 14, "four_phonon_percent_of_heat_carrying_phonons_scattering": 8, "tunnelling_percent_of_conductivity": 7}, "ground_state": {"method": "r²SCAN+U", "program": "dft", "energy_above_hull_meV_per_atom": 0, "magnetic_order": "antiferromagnetic"}, "notes_on_the_results": {"notes": ["The force constants were fitted to the forces in 24 randomly displaced supercells, with Born charges found by perturbation theory with PBEsol+U, on the crystal as relaxed in that, with a U of 4.38 eV on Mo and 4 eV on uranium.", "The forces are those of the antiferromagnetic state that was calculated, at 0 K. Its spins or orbitals then have less symmetry than the crystal, so the fit averages the force constants over their domains, and misses the harmonic forces by 0.2%. Heat that the spins carry is left out, and so is their scattering of phonons. That scattering would lower the lattice's part, above all where the spins are disordered. In our test at 300 K, MnF₂, MnO and MnTe, and NiO and Fe₂O₃ with a U, came out at 0.7 to 1.4 times their measured conductivities, but Cr₂O₃ at 3.4 times.", "The conductivity would be 9% higher without four-phonon scattering, and 1% lower in the relaxation-time approximation.", "Our own correction for the longest sound waves, which phono3py's mesh samples poorly, gives 12% of the conductivity.", "The grains' walls are taken to scatter every phonon. The conductivity in grains includes 0.49 W/(m K) of tunnelling, which was calculated again with the walls' scattering added to the modes' widths. The values by axis within one grain include tunnelling.", "Tunnelling isn't calculated again for the mean values without four-phonon scattering and with one isotope of each element, but is held at 0.49 W/(m K).", "By the fitted force constants, the lowest optical mode at Γ is 50 cm⁻¹, moving the atoms mostly along b, with 89% of its kinetic energy on U and 11% on O; and the lowest mode of the waves that double the cell, at q = (0, 0, 1/2), is 28 cm⁻¹, moving the atoms mostly along b, with 61% of its kinetic energy on U, 21% on Mo and 18% on O. Under 40 cm⁻¹ the fit can be off by tens of cm⁻¹, and can hide a weak instability. A mode can be low because its atoms are heavy, so these shares needn't show which atom is held most loosely.", "A separate calculation of its harmonic spectrum, by frozen waves, found no imaginary mode at its own wavevectors.", "The remaining notes are on the crystal's structure and ground state.", "In rougher runs, whose k-points may differ, another magnetic order lies only 0.2 meV per U or Mo atom below the one that is given, and has a gap in r²SCAN+U that is about 0.5 eV narrower.", "The ground state's band edges weren't searched for again with spin–orbit coupling, so its gap with that may be too wide."]}, "run_times": {"this_property": ["Drawing of randomly displaced supercells: 6 s on 4 vCPUs (Intel Xeon).", "r²SCAN+U single point, 20 runs (spin-polarised): from 27 min (280 atoms, 2 k-points) to 2.5 h (280 atoms, 2×2×2 k-mesh) on 32 vCPUs, summing to 14 h.", "r²SCAN+U single point, 10 runs (spin-polarised): from 23 min (224 atoms, 2 k-points) to 84 min (224 atoms, 3 k-points) on 16 vCPUs (AMD EPYC), summing to 7.4 h.", "PBEsol+U single point, 3 runs (56 atoms, spin-polarised): from 51 s (18 k-points) to 4.0 min (75 k-points) on 16 vCPUs (AMD EPYC), summing to 6.3 min.", "PBEsol+U search for the lowest filling of the orbitals (56 atoms, 4 k-points, spin-polarised, light settings): 3.2 min on 4 vCPUs (AMD EPYC).", "PBEsol+U relaxation (56 atoms, 18 k-points, spin-polarised, 9 steps): 7.8 min on 16 vCPUs (AMD EPYC).", "PBEsol+U single point with band energies, 2 runs (56 atoms, 75 k-points, spin-polarised): 4.7 min (bands at 20 k-points) and 10 min (bands at 61 k-points) on 16 vCPUs (AMD EPYC).", "PBEsol+U DFPT permittivity and Born charges with their ground state (56 atoms, 24 k-points, 96-point k-mesh for the field's response in a reduced basis, spin-polarised): 18 min on 32 vCPUs (AMD EPYC).", "phono3py and FourPhonon, phonon Boltzmann transport with three-phonon scattering and randomly sampled four-phonon processes, after a fit of force constants to given forces (28 atoms, 231 three-phonon q-points): 5.7 min on 16 vCPUs (AMD EPYC).", "Together these used 578 vCPU-hours."]}}